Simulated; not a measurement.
{"formula": "KPrPdO3", "space_group": "C2/m", "property": "large polarons", "method": {"name": "r²SCAN, by Fröhlich's model and Feynman's solution of it, from the band masses, the Born charges and the vibrations at Γ", "program": "our DFT code", "known_error": "In our tests on six simple semiconductors and halides, the electrons' coupling lay within 20% of the value that follows from measurements in five (listed by Devreese, arXiv:cond-mat/0004497) and was half of it in CuCl (whose measured phonon we took from memory), and holes, edges of d or f bands and compounds of Pb, Bi or Po weren't tested; none of those tests used our PAW files with 4f in the core."}, "notes": ["With 4f held in the core, the band edges are those of the other electrons, and the real crystal may have a 4f level between them.", "Masses are in electron masses, at the polar phonons' energy from each band edge, and α is the Fröhlich coupling. The model leaves out short-range forces, which can trap a carrier whatever its α.", "Here k is in the reciprocal vectors of the cell that is given.", "The remaining notes are on the crystal's structure and ground state.", "Pr is calculated as trivalent, with its 4f electrons held in the core, so their moment and levels are left out. Its PAW file is pslibrary's, regenerated with an added f projector that was set by agreement with VASP.", "Pr's filled 4f level can really lie above the anions' bands, and narrow the gap greatly."], "caution": "Some of these results are doubtful; see the notes after them.", "structure": {"cell": {"a": 13.348, "b": 3.966, "c": 7.435, "beta": 105.3}, "sites": [["K", "4i", 0.1425, 0, 0.0652], ["Pr", "4i", 0.1495, 0, 0.5806], ["Pd", "4i", 0.4939, 0, 0.7279], ["O", "4i", 0.0064, 0, 0.3028], ["O", "4i", 0.3332, 0, 0.6359], ["O", "4i", 0.3484, 0, 0.2157]], "relaxed_in": "r²SCAN", "starting_structure": "a measured one from the Crystallography Open Database"}, "values": {"electron_frohlich_coupling": 2.4, "electron_polaron_binding_meV": 115, "electron_polaron_mass_m_e": 1.3, "hole_frohlich_coupling": null, "hole_polaron_binding_meV": null, "hole_polaron_mass_m_e": null, "mean_longitudinal_polar_phonon_meV": 46}, "ground_state": {"method": "r²SCAN", "program": "our DFT code", "energy_above_hull_meV_per_atom": 0, "magnetic_order_without_4f_moments": "none"}, "notes_on_the_results": {"notes": ["ε∞ is 5.11 and ε₀ is 12.8, and 1/ε∞ − 1/ε₀, as a mean over directions, is 0.119. The longitudinal polar modes that screen most lie between 20 and 85 meV. One mean stands for them only roughly.", "Electrons, at the zone-boundary point k = (1, 0, 0): the conductivity mass is 0.51, and α uses ⟨√m⟩² = 1.2. Summed over the polar modes, α is 2.40, and with a mean phonon of 47 meV the length √(ħ/2mω) is 8.2 Å. The polaron is bound by 115 meV, and its mass is 1.3. With the band's anisotropy, the coupling adds to the polaron's mass, to first order, as α = 4.41 would in a round band. By direction and band, the masses run from about 0.17 to 18 or more, so one mass stands for them only roughly. The band is no ellipsoid, and by a rough estimate its warping could change the polaron's mass by a tenth to a fifth.", "Holes, at the zone-boundary point k = (0.5, 0.5, 0): the conductivity mass is 3.3, and α uses ⟨√m⟩² = 6.0. Summed over the polar modes, α is 5.12, and with a mean phonon of 48 meV the length √(ħ/2mω) is 3.6 Å. The polaron is bound by 267 meV, and its mass is 48. With the band's anisotropy, the coupling adds to the polaron's mass, to first order, as α = 8.59 would in a round band. By direction and band, the masses run from about 1.3 to 220 or more, so one mass stands for them only roughly. The polaron's mass is unsure, since at so strong a coupling it rises steeply with any error in α, and the carrier may trap itself. None of these numbers for the holes counts as a value, since in some directions their band turns back short of the energy at which its mass is fitted, so that the fitted masses jump from one direction to the next.", "Each band within 0.12 eV of an edge is calculated out to 0.4 Å⁻¹ from it, and interpolated smoothly between the calculated directions. The conductivity mass is from the carriers' mean squared speed in those bands, by Boltzmann's weights. Their kT is set to two fifths of the phonons' energy, so that a parabolic band's current would be carried at that energy.", "For the coupling and the range of masses, a band is taken as a parabola in each direction, which understates α and the polaron's mass where it flattens further out. Where it doesn't reach the phonons' energy, the parabola is fitted where it comes nearest to that, and is rough. In the coupling, a split-off band counts by its Boltzmann factor at 300 K, or is left out if it's over 0.04 eV away and flat in some direction. A polaron's mass is the conductivity mass times the factor that Feynman's whole solution gives for the ellipsoid that best fits its band.", "With so narrow a calculated gap, ε∞ and a light band's mass can be far off, and the polarons' values with them.", "The remaining notes are on the crystal's structure and ground state.", "In our tests on compounds of Rh, Ir, Pd, Pt or Au with oxygen or a halogen, so narrow a gap in r²SCAN was typically 45 to 65% narrower than HSE06's, which may itself be too wide."]}, "run_times": {"this_property": ["Our DFT code, r²SCAN DFPT Γ-point phonons, permittivity and Born charges with their ground state (12 atoms, 128 k-points, 400-point k-mesh for the field's response in a reduced basis, 720-point k-mesh for the sum of the electric susceptibility): 12 min on 16 vCPUs (AMD EPYC).", "Our DFT code, r²SCAN single point with band energies, 2 runs (12 atoms, 128 k-points): 6 s (bands at 105 k-points) and 11 s (bands at 189 k-points) on 16 vCPUs (AMD EPYC).", "Our DFT code, r²SCAN single point with band energies (12 atoms, 128 k-points, bands at 169 k-points): 11 s on 16 vCPUs (Intel Xeon).", "Together these used 3.4 vCPU-hours."]}}